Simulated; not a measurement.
{"formula": "SrCuP2O7", "space_group": "P2_1/c", "property": "relaxed structure and formation energy", "method": {"name": "r²SCAN", "program": "dft", "known_error": "On oxides and halides in our tests, it missed measured formation enthalpies by 0.07 eV per atom and volumes by 1% on average. Its competing phases and elements may have used one too. Put on one zero, their energies agreed within 0.13 meV per atom in nine of ten, but about one magnetic run in fifty ended in another state."}, "notes": ["A learned potential took the relaxation's first steps, and DFT finished it. No distortion of lower symmetry was looked for, except any that an order of spins or orbitals brings, so the crystal may be unstable against one.", "The hull is built from a list of measured and predicted phases of these elements, in the same method. Most of those were relaxed by a learned potential and then loosely by DFT, which in a few left the potential's cell as it was.", "In our tests the cohesive energies of 22 transition metals missed by 0.4 eV per atom on average, and a compound carries its elements' errors in proportion.", "A label such as P1 counts that element's sites, in the structure's order.", "The formation energy is relative to fcc Sr (ferromagnetic in r²SCAN, unlike the real metal; the moments lower that metal by about 8 meV per Sr atom), fcc Cu, black P (measured enthalpies usually start from red P or else from white P, which lies higher) and O₂ molecules.", "Our list of phases has no other structure of this formula, so none was compared.", "r²SCAN can choose the wrong magnetic order, or give one to a crystal that really has none."], "caution": "Some of these results are doubtful; see the notes after them.", "values": {"formation_energy_eV_per_atom": -2.443, "energy_above_hull_meV_per_atom": 0, "cohesive_energy_eV_per_atom": 5.38, "band_gap_eV": 1.73, "gap_is_direct": true, "least_direct_gap_eV": 1.73, "density_g_per_cm3": 3.95, "volume_Å3_per_atom": 12.43, "magnetic_order": "antiferromagnetic", "kind_of_order_is_decided_in_this_method": true, "net_moment_μB_per_formula_unit": 0.0, "dimensions_of_bonding": 3, "is_polar": false, "nearest_neighbours_Å": {"P–O": 1.5, "Cu–O": 1.91, "Sr–O": 2.5}, "neighbours": {"Sr": "9 O at 2.50 to 3.03 Å", "Cu": "5 O (4 at 1.91 to 2.04 and 1 at 2.35 Å) [distorted CuO₅ square pyramid]", "P1 and P2": "4 O at 1.50 to 1.61 Å", "O1": "1 P at 1.50 Å, 1 Cu at 2.35 Å (P–O–Cu 117°) and 2 Sr at 2.69 and 3.03 Å", "O2": "1 P at 1.51 Å and 2 Sr at 2.50 and 2.56 Å", "O3, O6 and O7": "1 P at 1.52 to 1.54 Å, 1 Cu at 1.91 to 1.98 Å (P–O–Cu 116 to 142°) and 1 Sr at 2.61 to 2.67 Å", "O4": "2 P at 1.60 and 1.61 Å (128° apart)", "O5": "1 P at 1.54 Å, 1 Cu at 2.04 Å (P–O–Cu 111°) and 2 Sr at 2.66 and 2.80 Å"}, "shortest_distances_of_other_pairs_Å": {"Sr–P": 3.35, "Sr–Cu": 3.57}, "lowest_mixture_of_other_formulas": [{"formula": "Cu2P2O7", "space_group": "C2/c", "share_of_atoms": 0.5, "formation_energy_eV_per_atom": -1.811, "structure_is_from": "the Materials Project"}, {"formula": "Sr2P2O7", "space_group": "Pnma", "share_of_atoms": 0.5, "formation_energy_eV_per_atom": -3.023, "structure_is_from": "the Materials Project"}], "energy_above_that_mixture_meV_per_atom": -26}, "measured": ["Measured at 293 K: a = 5.369 Å, b = 8.129 Å, c = 13.512 Å and β = 112.82° (Moqine et al., Journal of Solid State Chemistry, 1993; COD 1545051). The relaxed volume is 0.6% larger. In the measured cell, the relaxed fractional coordinates put every atom within 0.04 Å of its measured place.", "Measured: volume 12.35 Å³/atom (293 K, diffraction)."], "structure": {"cell": {"a": 5.417, "b": 8.116, "c": 13.504, "beta": 112.93}, "sites": [["Sr", "4e", 0.006, 0.1534, 0.218], ["Cu", "4e", 0.3241, 0.6451, 0.6137], ["P", "4e", 0.331, 0.1928, 0.0115], ["P", "4e", 0.404, 0.0377, 0.6597], ["O", "4e", 0.119, 0.1736, 0.9], ["O", "4e", 0.1757, 0.0606, 0.6957], ["O", "4e", 0.2747, 0.0939, 0.0978], ["O", "4e", 0.3165, 0.1166, 0.5424], ["O", "4e", 0.3381, 0.6253, 0.7663], ["O", "4e", 0.3793, 0.6628, 0.4778], ["O", "4e", 0.4784, 0.6401, 0.1504]], "relaxed_in": "r²SCAN", "before_relaxation": {"source": "a measured one from the Crystallography Open Database", "space_group": "P2_1/c", "cell": {"a": 5.369, "b": 8.129, "c": 13.512, "beta": 112.82}, "sites": [["Sr", "4e", 0.005, 0.1545, 0.2183], ["Cu", "4e", 0.3186, 0.6455, 0.6129], ["P", "4e", 0.3316, 0.1937, 0.0127], ["P", "4e", 0.4049, 0.0376, 0.6603], ["O", "4e", 0.1174, 0.1755, 0.9019], ["O", "4e", 0.1766, 0.0617, 0.697], ["O", "4e", 0.2745, 0.0941, 0.098], ["O", "4e", 0.315, 0.1159, 0.544], ["O", "4e", 0.335, 0.623, 0.7664], ["O", "4e", 0.3786, 0.6632, 0.4778], ["O", "4e", 0.473, 0.6404, 0.1502]]}}, "notes_on_the_results": {"notes": ["Through its 9 O, Sr shares faces with 2 Sr and 1 Cu, edges with 1 Cu and 1 P, and corners with 2 Cu and 7 P. Through its 5 O, Cu shares a face with 1 Sr, an edge with 1 Sr, and corners with 2 Sr and 5 P. Through its 4 O, P1 shares corners with 4 Sr, 3 Cu and 1 P (P–O–P 128°). Through its 4 O, P2 shares an edge with 1 Sr, and corners with 3 Sr, 2 Cu and 1 P (P–O–P 128°).", "The relaxed crystal is itself among the listed phases, one from the Materials Project, and the Materials Project or the COD lists a sample in its space group.", "The band gap is direct, at the zone-boundary point k = (0.5, 0.5, −0.5). The conduction bands are as low at the zone-boundary point k = (0.5, 0, −0.5), to within 0.01 eV. Here k is in the reciprocal axes of the conventional cell.", "Without a U, the gap in r²SCAN of a compound with moments on an open d shell can be several times too narrow."]}, "run_times": {"relaxation_and_ground_state": ["The learned potential PET-MAD, first guess at the structure, which DFT may not use (44 atoms): 14 s on 4 vCPUs (Intel Xeon).", "r²SCAN single point, 21 runs: from 8 s (44 atoms, 24 k-points, light settings) to 1.9 min (44 atoms, 72 k-points, spin-polarised) on 16 vCPUs (AMD EPYC), summing to 9.4 min.", "r²SCAN relaxation (44 atoms, 24 k-points, spin-polarised, 7 steps): 28 s on 16 vCPUs (AMD EPYC).", "r²SCAN single point with band energies, 2 runs (44 atoms, 72 k-points, spin-polarised): 1.8 min (bands at 53 k-points) and 2.0 min (bands at 83 k-points) on 16 vCPUs (AMD EPYC).", "Together these used 3.7 vCPU-hours."]}}